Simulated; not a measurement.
{"property": "capture of carriers at a defect's level", "host": "α-quartz SiO₂", "formula": "SiO2", "space_group": "P3_221", "defect": "C on a site of O next to Mg on a site of Si", "symbol": "C_O–Mg_Si", "level": "(-1/-2)", "method": "Every value is calculated by DFT, and not measured, in our plane-wave PAW DFT code. Each is under its method's name: the screened hybrid HSE06; DD-r²SCAN, which is r²SCAN with a share of 1/ε∞ = 0.417 of unscreened exact exchange; the middle-range hybrid HISS; or plain r²SCAN, whose gap is too narrow. The cell has 144 sites, on r²SCAN's lattice, with one mean-value k-point and smooth cutoffs centred on 510 eV (HSE06 and HISS) and 540 eV (DD-r²SCAN and r²SCAN). Each charge's start came from a search of many sites, shapes and spins in r²SCAN and HSE06, on an earlier build. HSE06 relaxed those starts. To find two states that a downhill path joins, one charge's structure is then given the other charge and relaxed. Each method relaxed both states at those spins, and followed each along the line through the minima, with closed shells kept unpolarised. Lower electronic states were searched for at both minima's structures, and not at the other points. The points take a looser SCF tolerance than the default, which moved a test's energy by under 0.2 meV. Where the carrier leaves its orbital on the defect, the difference of the two curves is extended as a straight line. Levels have Kumagai and Oba's correction (Phys. Rev. B 89, 195205), and count from that method's own band edges. The ions beyond the cell are added, as a second vibration that a point charge displaces, to the relaxation energies, Huang–Rhys factors, light, barriers and cross-sections. Cross-sections follow Alkauskas, Yan and Van de Walle (Phys. Rev. B 90, 075202), on each method's anharmonic curves. All take HSE06's electron–phonon coupling with the bands within 26 meV of the edge, uncorrected for the cell's charge, and a point charge's Sommerfeld factor at HSE06's harmonic mean mass. That analysis is by our own code. There is no spin–orbit coupling, dispersion term, vibrational entropy or narrowing of the gap by vibrations.", "lab_check": {"result": "This kind missed most of the marks that were set before it was compared with measurements. Only its levels passed. The figures are HSE06's, mostly for Si, Ge and GaN, and no gate oxide or silicon nitride was checked.", "levels": "Passed in HSE06 and DD-r²SCAN, and missed in the other two. 55 of 57 were found, and missed by 0.13 eV on average (10% of the gap), and by up to 0.67. DD-r²SCAN's missed by 0.13, HISS's by 0.18 and r²SCAN's by 0.28. Differences within a host missed by 0.14 eV, which is 90% of their mean size, though those over 0.2 eV had the right sign in 93% of pairs. The only three in oxides (Ga₂O₃ and ZnO) were all about 0.4 eV too shallow (34 to 71% of their depth). HSE06's gaps of GaN and AlN are 8% too narrow, and the other hybrids' 5 to 16% too wide. Oxides' gaps may be further off.", "relaxation_energies": "Missed. 20 were too large by 0.17 eV on average (53% of the measured mean), as an offset and not a factor, and the other hybrids' were larger still. In GaN about 0.07 eV of that comes from how the measured ones are defined. Changes within a host were good to 28%, and those over 0.1 eV had the right sign in 96% of pairs. Ten phonon energies were 37% too low, largely as they leave out the ions beyond the cell.", "light": "Missed. All 16 energies were too low, by 0.45 eV on average (17%; DD-r²SCAN's missed by 12% and HISS's by 11%) and by up to 1.3 in ZnO, though changes over 0.2 eV within a host all had the right sign. Ten widths in GaN were within 11% on average, but their order was unreliable.", "cross_sections": "Missed badly. 30 of 44 got a value. The 16 that release under three times their relaxation energy were off by a median factor of 10, and by up to 10⁵. The other 14 were off by a median factor of about 6,000, and by up to 10¹⁰ or more, nearly all too low, as were all 7 at attractive centres.", "barriers": "Missed. The cross-sections' own had a value for only 11, which missed by 0.02 eV on average, or as much as their size. Of the 16 classical barriers on the curves, 8 were under 0.1 eV, and the rest were 0.12 to 2.3 eV. So a high barrier or a small cross-section here doesn't show that the real capture is slow."}, "known_error": "A random sample, of 69 levels of 25 defects, was repeated in HSE06 in a cell about twice as large, at one k-point. In gaps over 2 eV the levels moved by 0.3% of the gap on average, the relaxation energies by 1.5% of their mean and the barriers by 5% of theirs. In narrower gaps those were 1.3%, 7% and 27%, the last mostly in a few cases. Cross-sections typically moved under twofold, but at worst by over 10⁵ (in Ge). By the later, fuller set of those repeats, about one in nine distances between the minima, and one in seven Huang–Rhys factors, moved by 10% or more. Searching 26 crossings in all coordinates changed their barriers by about 20% of their mean, and lowered 5 by over 0.1 eV. In a small cell, VASP's HSE06 repeated 172 sums of the two relaxation energies to 0.3% of their mean in the wider gaps, and to 0.5% in the narrower. In one more it ended in another electronic state, and was 55% higher. A barrier that rests on an extended curve is rough. Searching 61 defects again, with three times the random moves, found a lower state at 7 of their 183 stable charges (4%).", "definitions": "Q is the mass-weighted distance along the straight line from the higher charge's minimum (x = 0) to the lower's (x = 1). A charge's relaxation energy is its energy at the other's structure above its own minimum. Its phonon energy is from the cell's curvature along Q about that minimum, and its Huang–Rhys factor counts the phonons in its relaxation. A barrier on the curves is the least classical energy at which the two states meet, with the carrier at its band's edge. Tunnelling or a crossing off the line can make a real activation energy far lower, and a repulsive centre's field adds to it. Marcus's is (released − λ)²/4λ, for the mean relaxation energy λ, where the two are within twofold. A capture is inverted if it releases more than the final charge's relaxation energy. Light's energies are vertical ones, between the level and that band's edge. They're given where they lie in the gap and both charges keep the carrier on the defect, and don't show that it glows. A width is at half height, for a Gaussian. It takes one vibration along the line for all those in the cell, and so is narrower than they would give wherever soft and stiff ones both take part. A cross-section is for direct capture by many phonons alone, into one final structure, and is the coefficient over √(3kT/m), with the density-of-states mass. It leaves out capture through excited or hydrogen-like states, other vibrations, Auger capture and light, so a real one can be far larger. The carrier is taken to be in its band, though many oxides trap holes by themselves. A host's atom between the sites, with an empty site beside it, has sometimes just swung aside by about 1 Å, with its bonds whole. A small v is a vacancy.", "notes_with_values_in_HSE06_unless_they_name_another_method": ["Some of these results are doubtful; see the notes after them."], "band_gap_eV": {"HSE06": 7.82, "DD-r²SCAN": 10.58, "HISS": 8.97, "r²SCAN": 6.61}, "level_above_valence_band_eV": {"HSE06": 4.75, "DD-r²SCAN": 6.49, "HISS": 5.48, "r²SCAN": 3.91}, "distance_between_the_minima_u½Å": {"HSE06": 3.52, "DD-r²SCAN": 2.84, "HISS": 3.04, "r²SCAN": 3.53}, "longest_move_of_an_atom_Å": {"HSE06": 0.33, "DD-r²SCAN": 0.28, "HISS": 0.28, "r²SCAN": 0.32}, "part_of_each_relaxation_energy_from_ions_beyond_the_cell_eV": 0.33, "states": [{"charge": -1, "net_spin_μB": 1, "structure_in_HSE06": "One Mg lies 0.64 Å from a 4-fold site of Si, with 3 O at 1.83 to 1.88 Å and 1 C at 2.20 Å. One C lies on a 2-fold site of O, with 1 Si at 1.86 Å and 1 Mg at 2.20 Å. Those two atoms are 2.20 Å apart.", "relaxation_energy_eV": {"HSE06": 1.18, "DD-r²SCAN": 1.24, "HISS": 1.25, "r²SCAN": 1.11}, "phonon_energy_meV": {"HSE06": 24, "DD-r²SCAN": 30, "HISS": 28, "r²SCAN": 23}, "Huang_Rhys_factor": {"HSE06": 38.0, "DD-r²SCAN": 33.0, "HISS": 35.0, "r²SCAN": 36.0}}, {"charge": -2, "net_spin_μB": 2, "structure_in_HSE06": "One Mg lies 0.35 Å from a 4-fold site of Si, with 3 O at 1.88 to 1.89 Å and 1 C at 2.09 Å. One C lies 0.34 Å from a 2-fold site of O, with 1 Si at 1.78 Å and 1 Mg at 2.09 Å. Those two atoms are 2.09 Å apart.", "relaxation_energy_eV": {"HSE06": 1.35, "DD-r²SCAN": 1.34, "HISS": 1.35, "r²SCAN": 1.3}, "phonon_energy_meV": {"HSE06": 27, "DD-r²SCAN": 35, "HISS": 32, "r²SCAN": 27}, "Huang_Rhys_factor": {"HSE06": 40.0, "DD-r²SCAN": 32.0, "HISS": 34.0, "r²SCAN": 39.0}}], "electron_capture": {"reaction": "C_O–Mg_Si(-1) + e⁻ → C_O–Mg_Si(-2)", "centre": "repulsive", "energy_released_eV": {"HSE06": 3.07, "DD-r²SCAN": 4.09, "HISS": 3.5, "r²SCAN": 2.69}, "Marcus's_barrier_eV": {"HSE06": 0.65, "DD-r²SCAN": 1.51, "HISS": 0.93, "r²SCAN": 0.46}, "emitted_light_eV": {"HSE06": 1.72, "DD-r²SCAN": 2.74, "HISS": 2.14, "r²SCAN": 1.39}, "its_width_at_0_K_eV": {"HSE06": 0.62, "DD-r²SCAN": 0.64, "HISS": 0.63, "r²SCAN": 0.61}, "absorbed_light_that_frees_the_carrier_eV": {"HSE06": 4.26, "DD-r²SCAN": 5.33, "HISS": 4.74, "r²SCAN": 3.8}, "doubts_on_the_cross_section": "The coupling along the line is very weak, as it is where symmetry forbids it, so other vibrations, or a band just past the edge, may carry the capture. A point charge overstates the repulsion of so heavy or weakly screened a carrier.", "direct_multiphonon_cross_section_at_300_K_cm²": {"HSE06": "under 1e-24", "DD-r²SCAN": "under 1e-24", "HISS": "under 1e-24", "r²SCAN": 3.7e-24}, "in_HSE06": {"coupling_eV_per_u½Å": 0.003, "coupling_taken_at": "C_O–Mg_Si(-2)", "Sommerfeld_factor_at_300_K": 3.5e-05}}, "hole_capture": {"reaction": "C_O–Mg_Si(-2) + h⁺ → C_O–Mg_Si(-1)", "centre": "attractive", "energy_released_eV": {"HSE06": 4.75, "DD-r²SCAN": 6.49, "HISS": 5.48, "r²SCAN": 3.91}, "barrier_rests_on_an_extended_curve_in": "HSE06, DD-r²SCAN and HISS", "barrier_on_the_curves_eV": {"HSE06": "over 2.5", "DD-r²SCAN": "over 2.5", "HISS": "over 2.5", "r²SCAN": "not found, as too few points count"}, "Marcus's_barrier_eV": {"HSE06": 2.4, "DD-r²SCAN": "over 2.5", "HISS": "over 2.5", "r²SCAN": 1.53}, "emitted_light_eV": {"HSE06": 3.57, "DD-r²SCAN": 5.25, "HISS": 4.23, "r²SCAN": 2.81}, "its_width_at_0_K_eV": {"HSE06": 0.57, "DD-r²SCAN": 0.62, "HISS": 0.61, "r²SCAN": 0.56}, "absorbed_light_that_frees_the_carrier_eV": {"HSE06": 6.1, "DD-r²SCAN": 7.84, "HISS": 6.83, "r²SCAN": 5.21}, "doubts_on_the_cross_section": "In HSE06 the capture releases over three times its relaxation energy, where one vibration gives far too little, and other routes usually take over. An attractive centre often captures much faster through its hydrogen-like states.", "direct_multiphonon_cross_section_at_300_K_cm²": {"HSE06": "under 1e-24", "DD-r²SCAN": "under 1e-24", "HISS": "under 1e-24"}, "in_HSE06": {"coupling_eV_per_u½Å": 0.0033, "coupling_taken_at": "C_O–Mg_Si(-1)", "Sommerfeld_factor_at_300_K": 130.0}}, "agreement_between_methods": {"the_level_lies": {"in the gap's upper half": "HSE06, DD-r²SCAN, HISS and r²SCAN"}, "the_lower_barrier_on_the_curves_is": {"the electron's": "HSE06, DD-r²SCAN and HISS"}, "the_electron's_capture_is": {"inverted": "HSE06, DD-r²SCAN, HISS and r²SCAN"}, "the_hole's_capture_is": {"inverted": "HSE06, DD-r²SCAN, HISS and r²SCAN"}, "range_of_λ_among_the_hybrids_as_percent_of_its_mean": 3}, "atoms_in_HSE06": {"orbital_that_takes_the_carrier": "By Löwdin's projections at x = 0.5 and one k-point, which can make like atoms differ, it has 81% on C1 (mostly p) and 6% on O3 (mostly p), and 0% on the half of the atoms that is furthest from the defect.", "bonds_and_near_distances_that_change_most_Å_from_-1_to_-2": ["Mg1–C1 2.202 → 2.088", "Si1–C1 1.865 → 1.776", "O1–Mg1 1.835 → 1.878", "O2–Mg1 1.848 → 1.888", "O5–Si1 1.605 → 1.642", "Si1–O4 1.614 → 1.649"], "columns": "atom | place at x = 0, in Å from the defect's middle | move to x = 1, in Å | moments at x = 0 and 1, in μB | Bader charges likewise", "nearest_atoms": ["Mg1 | 0.63 0.48 -0.76 | -0.17 -0.17 0.15 | 0.04 0.09 | 1.74 1.73", "C1 | -0.63 -0.48 0.76 | -0.04 -0.06 0.17 | 0.80 1.41 | -0.81 -1.47", "O1 | 2.24 0.64 0.11 | -0.02 -0.10 -0.10 | 0.01 0.00 | -1.66 -1.66", "O2 | -0.42 1.96 -1.12 | 0.04 -0.03 0.03 | 0.02 0.01 | -1.65 -1.66", "Si1 | -2.38 -0.20 1.35 | 0.04 0.03 0.06 | 0.10 0.25 | 3.24 3.20", "O3 | 0.14 -1.03 -1.77 | 0.12 0.13 -0.28 | -0.05 0.01 | -1.61 -1.66", "O4 | -2.17 0.93 2.49 | -0.20 0.07 0.09 | -0.02 0.04 | -1.66 -1.68", "O5 | -3.31 0.33 0.16 | 0.02 0.07 0.04 | 0.02 0.03 | -1.67 -1.68"]}, "curves_in_HSE06": {"columns": "x | Q in u½Å | the cell's energy in eV above its own minimum, of C_O–Mg_Si(-1) | of C_O–Mg_Si(-2). Brackets mark a point that the curve leaves out, as one charge's electrons are changing their state there or before it, and a dash one that wasn't obtained.", "points": ["-1.68 | -5.93 | 2.602 | (6.794)", "-1.25 | -4.39 | 1.404 | 5.087", "-0.82 | -2.90 | 0.599 | 3.343", "0.00 | 0.00 | 0.000 | 1.018", "0.25 | 0.88 | 0.053 | 0.582", "0.50 | 1.76 | 0.210 | 0.264", "0.75 | 2.64 | 0.473 | 0.068", "1.00 | 3.52 | 0.848 | 0.000", "1.36 | 4.80 | 1.605 | 0.152", "1.71 | 6.03 | 2.593 | 0.612", "2.07 | 7.28 | (3.704) | 1.405", "2.44 | 8.59 | – | 2.598"]}, "host_crystal": {"primitive_cell_Å": ["4.9192 0.0000 0.0000", "-2.4596 4.2602 0.0000", "0.0000 0.0000 5.4160"], "supercell_matrix": [[-2, 1, 0], [-2, -3, 0], [2, 1, 2]], "nearest_image_Å": 13, "means_over_directions_in_r²SCAN": {"optical_permittivity": 2.4, "static_permittivity": 4.5, "mean_longitudinal_optical_phonon_meV": 124}, "masses_of_one_band_and_valley_in_HSE06": {"electron": {"density_of_states": 0.49, "harmonic_mean": 0.49}, "hole": {"density_of_states": 4.2, "harmonic_mean": 3.0}}}, "notes_on_the_results": {"notes_with_values_in_HSE06_unless_they_name_another_method": ["This C_O–Mg_Si(-1) lies 0.86 eV above the lowest that was found at that charge, and so is metastable. The level between the two charges' lowest states is at 5.60 eV from the valence band's edge.", "At its own structure C_O–Mg_Si(-1) has a lower electronic state than the one whose values are given: by 0.04 eV in DD-r²SCAN (net spin 3 μB).", "In the search for starts this pair at -2 lay above its separated parts at every Fermi level, so there it isn't bound, and would last only while they can't move.", "A level that involves a strongly relaxed state can depend on the cell. "]}, "run_times": ["HSE06 relaxation and search for lower electronic states in our DFT code, 4 runs (144 atoms): 20 to 35 s each on one H100.", "HSE06 in our DFT code: both charges' relaxations, the points of both curves, and the searches for lower electronic states (144 atoms): 232 s on one H100.", "HSE06 relaxation of the perfect supercell, and band edges in the primitive cell, in our DFT code (144 atoms): 15 s on one H200.", "HSE06 electron–phonon couplings with the band edges in our DFT code (144 atoms): 149 s on one H100.", "DD-r²SCAN in our DFT code: both charges' relaxations, the points of both curves, and the searches for lower electronic states (144 atoms): 336 s on one H100.", "DD-r²SCAN relaxation of the perfect supercell, and band edges in the primitive cell, in our DFT code (144 atoms): 14 s on one H200.", "HISS in our DFT code: both charges' relaxations, the points of both curves, and the searches for lower electronic states (144 atoms): 329 s on one H100.", "HISS relaxation of the perfect supercell, and band edges in the primitive cell, in our DFT code (144 atoms): 24 s on one H200.", "r²SCAN in our DFT code: both charges' relaxations, the points of both curves, and the searches for lower electronic states (144 atoms): 804 s on 32 vCPUs (Intel Xeon 6975P-C).", "r²SCAN relaxation of the perfect supercell, and band edges in the primitive cell, in our DFT code (144 atoms): 10 s on 32 vCPUs (AMD EPYC)."]}